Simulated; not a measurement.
{"formula": "GdCoTeO6", "space_group": "P-31c", "property": "electric field gradients and quadrupole couplings", "method": {"name": "r²SCAN+U (U = 2.3 eV on Co)", "program": "dft", "known_error": "In our tests on 74 crystals, none a known magnet or with a U, 83 quadrupole couplings lay typically 10% from the measured ones, but small ones can be far off, and in four salts with nearly degenerate d orbitals Fe's Mössbauer splittings were mostly 1.6 to 3 times too large."}, "notes": ["The gradients are for atoms at rest. Vzz is the tensor's principal value of largest size. A coupling is the size of eQVzz/h, for the isotope's tabulated quadrupole moment Q (Stone, IAEA, INDC(NDS)-0833, 2021).", "Spin–orbit coupling is left out, which can move the gradients at and beside Gd and Te. In our tests it moved some heavy elements' by next to nothing, and Bi's in Bi₂Se₃ by over half.", "The gradient at Gd is less sure than the known error says: in our tests on three metals, Gd's was 0.4 to 1.6 times the measured one.", "The gradients are those of the magnetic state, whose order, uneven filling of the orbitals or slight distortion can give a site a gradient or an asymmetry that the structure's symmetry forbids. Where it makes a site's atoms differ, the largest is given. An NQR line leaves out the hyperfine field of that order, which would split it.", "The remaining notes are on the crystal's structure and ground state.", "In our tests on oxides, the gap in r²SCAN with a U missed measured ones by 0.5 eV on average, and was about as often too wide as too narrow.", "r²SCAN+U can choose the wrong magnetic order, or give one to a crystal that really has none."], "caution": "Some of these results are doubtful; see the notes after them.", "values": {"sites": {"Gd": {"Vzz_1e21_V_per_m2": -13.2, "asymmetry": 0.0, "isotope": "155Gd", "quadrupole_coupling_size_MHz": 405, "highest_NQR_line_MHz": 202}, "Co": {"Vzz_1e21_V_per_m2": -0.026, "asymmetry": 0.0, "Vzz_axis": "along c", "isotope": "59Co", "quadrupole_coupling_size_MHz": 0.262, "highest_NQR_line_MHz": 0.056}, "Te": {"Vzz_1e21_V_per_m2": 3.99, "asymmetry": 0.0}, "O": {"Vzz_1e21_V_per_m2": -9.92, "asymmetry": 0.85, "isotope": "17O", "quadrupole_coupling_size_MHz": 6.14, "highest_NQR_line_MHz": 1.66}}}, "structure": {"cell": {"a": 5.02, "c": 9.998}, "sites": [["Gd", "2b", 0, 0, 0], ["Co", "2c", "1/3", "2/3", 0.25], ["Te", "2d", "2/3", "1/3", 0.25], ["O", "12i", 0.0021, 0.3672, 0.1434]], "relaxed_in": "r²SCAN+U (U = 2.3 eV on Co)", "starting_structure": "a guess, made by putting other elements into another crystal's structure, and relaxing or resizing it with learned potentials"}, "ground_state": {"method": "r²SCAN+U", "program": "dft", "energy_above_hull_meV_per_atom": 0, "magnetic_order": "ferromagnetic", "kind_of_order_is_decided_in_this_method": false}, "notes_on_the_results": {"notes": ["By Löwdin's projections, Co's d orbitals hold 7.25 electrons, and dxy + dx²−y² − (dxz + dyz)/2 − dz² is −0.01, with z along the axis of Vzz. These counts move charge from anions to cations, so they compare only between sites with like neighbours, and to about 0.03 electron. A positive imbalance makes Vzz more positive, but uneven p orbitals, which aren't counted, often outweigh it.", "Where the asymmetry is near 1, Vzz's sign and axis say little.", "The remaining notes are on the crystal's structure and ground state.", "The magnetic order is undecided, since the lowest states are too close to rank with confidence.", "The gap depends on the order: in r²SCAN+U and on the same k-points, another state, with opposed spins and no net moment, has a gap that is 0.05 eV wider."]}, "run_times": {"this_property": ["r²SCAN+U single point with electric field gradients (18 atoms, 256 k-points, spin-polarised): 34 s on 16 vCPUs (Intel Xeon).", "r²SCAN+U single point (18 atoms, 256 k-points, spin-polarised): 39 s on 16 vCPUs (Intel Xeon).", "Together these used 19 vCPU-minutes."]}}